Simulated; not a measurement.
{"title": "Diffusion of Mg through hexagonal VN, by V vacancies", "series": ["Guests in hexagonal VN, on the V site", "Mg in conducting nitrides, on a metal's site"], "method": "Plane-wave PAW DFT in our DFT code, in a neutral periodic cell of the ideal crystal, of fixed size, at 0 K, with no zero-point energy or spin–orbit coupling. The learned potential PET-OMat-S 1.0 proposed starting structures, and gives none of the values. r²SCAN relaxed them with quicker settings: a 2×2×2 k-mesh, a smearing of 0.2 eV, coarser grids, larger cores for a host's late metals, and plane waves that fade out around 390 eV. r²SCAN's energies are single points at those structures, on a 6×6×6 mesh (interpolated from a coarser one) with that cutoff at 510 eV and a search for lower electronic and magnetic states, and are extrapolated from a smearing of 0.1 eV to none. PBEsol, RPBE and optB86b-vdW gave single points on the coarse mesh, with spin only where r²SCAN has moments and with those structures stretched to each one's own lattice, and take r²SCAN's correction for the mesh.", "search": "The potential found 8 forms and tried 28 paths between them. r²SCAN then made 6 relaxations, screened the saddles that could matter by single points, and made 4 climbing-image elastic bands, from bent starts. No saddle's vibrations were calculated. The search allows one vacancy, within 4.8 Å of the guest, and at most one host atom on a wrong site, so it leaves out clusters of vacancies. This is diffusion through the perfect lattice, while in a real film grain boundaries are often much faster.", "definitions": "The migration barrier is the highest saddle of the lowest path found on which the guest can travel without end, over the defect's lowest form. The pair has to travel as a whole, so the vacancy must also get round the guest, or leave it and come back. A binding energy is positive where the two attract. The activation energies are the highest saddle over the lone guest on its site, with and without the cost of making the vacancy, and hold at low temperature while few guests are paired. But where a vacancy costs less than the binding energy, most guests on these sites are paired in equilibrium, so the one with equilibrium vacancies counts from the pair, and equals the migration barrier. Clusters aren't allowed for. A guest that prefers another sort of site has to pay that difference too. A removed host atom goes to a reservoir at either of two limits. Each is where the host meets that pure element (body-centred cubic V; N₂ gas) or, if that comes first, where the other element's vacancies cost nothing. Each method has its own limits, which are named as in r²SCAN. These are outer bounds, which ignore antisites, the host's other compounds and any that the guest would form. A relaxation volume is by how much the defect would swell the crystal at a fixed shape (which the bulk modulus also assumes), and directions are on the conventional cell's three axes.", "known_errors": "Against measurements, the main method's activation energies with equilibrium vacancies, taken at a pure element's chemical potential or midway between the two and not at these records' narrower limits, were 51% off on average (2.25 eV, and at worst 101% too high, for Mo in MoSi₂) for 10 cases in TiC, ZrC, NbC, NiAl, MoSi₂, TiSi₂, CoSi₂ and TiN, and 9 were too high. That misses our mark for the values. The other functionals erred alike. The cell's size and the search's limits explain a part. The rest, which wasn't tested, is probably that real samples are off stoichiometry, and diffuse by clusters of defects or along boundaries. So diffusion in a real film may be many decades faster. The barrier wasn't checked apart from the other terms. In tests, a final mesh 1.6 times as dense moved 9 barriers by 0.01 eV on average (0.4% of their size, and 0.03 eV at most), and 21 vacancies' formation energies by 0.03 eV on average (1.4% of their size, and 0.13 eV at most). Cells of twice the size moved 14 barriers by 0.09 eV on average (3.0% of their size, and 0.39 eV at most), and 12 vacancies' formation energies by 0.07 eV on average (2.3% of their size, and 0.29 eV at most). VASP in our DFT code's place moved 7 barriers by 0.01 eV on average (0.3% of their size, and 0.02 eV at most), and 4 vacancies' formation energies by 0.01 eV on average (0.3% of their size, and 0.02 eV at most). The search can miss a lower path or form. Of 53 routes that a test searched again, twice as hard and with other potentials, 4 ended with a saddle or a resting form over 0.1 eV lower, and 2 with one that much higher, by up to 23% of the barrier. Binding energies are less sure in proportion. The denser mesh moved 7 of them by 0.03 eV on average (9% of their size, and 0.06 eV at most), and the larger cells moved 10 by 0.04 eV (10%, and 0.14 eV at most).", "doubts": ["Some of these results are doubtful; see the notes after them."], "host": {"name": "hexagonal VN", "structure": "WC type", "space_group": "P-6m2 (187)", "r²SCAN lattice constants, Å": [2.728, 2.728, 2.633], "r²SCAN bulk modulus, GPa": 359, "supercell": "128 sites, at least 10.53 Å from their images", "formation energy, eV per atom": {"r²SCAN": -1.35, "PBEsol": -1.38, "RPBE": -0.97, "optB86b-vdW": -1.37}, "r²SCAN mean Bader charges, e": {"V": 1.49, "N": -1.49}, "r²SCAN chemical potentials, in eV from the pure elements'": {"V-rich": {"V": 0.0, "N": -2.71}, "N-rich": {"V": -2.71, "N": 0.0}}}, "values": {"migration barrier, eV": {"r²SCAN": 2.53, "PBEsol": 2.73, "RPBE": 2.48, "optB86b-vdW": 2.62}, "vacancy's formation energy, eV": {"against pure V": {"r²SCAN": 4.66, "PBEsol": 4.79, "RPBE": 4.03, "optB86b-vdW": 4.69}, "V-rich": {"r²SCAN": 4.66, "PBEsol": 4.79, "RPBE": 4.03, "optB86b-vdW": 4.69}, "N-rich": {"r²SCAN": 1.95, "PBEsol": 2.03, "RPBE": 2.08, "optB86b-vdW": 1.96}}, "activation energy with equilibrium vacancies, eV": {"V-rich": {"r²SCAN": 6.62, "PBEsol": 6.9, "RPBE": 5.91, "optB86b-vdW": 6.69}, "N-rich": {"r²SCAN": 3.91, "PBEsol": 4.14, "RPBE": 3.96, "optB86b-vdW": 3.95}}, "binding energy of the lowest pair, eV": {"r²SCAN": 0.57, "PBEsol": 0.62, "RPBE": 0.6, "optB86b-vdW": 0.62}, "activation energy at a fixed concentration of vacancies, eV": {"r²SCAN": 1.96, "PBEsol": 2.11, "RPBE": 1.88, "optB86b-vdW": 2.0}, "r²SCAN binding energy of a pair 4.72 Å apart, partly with the quicker settings, eV": -0.02, "the path's highest hop that moves the guest": {"in which": "the guest moves 2.54 Å", "its top over the lowest pair, eV": {"r²SCAN": 1.04, "PBEsol": 1.02, "RPBE": 0.96, "optB86b-vdW": 1.0}}, "directions": "That barrier is for travel within the (0 0 1) plane or any equivalent. A vacancy that goes further than 4.8 Å from the guest wasn't tried, and might open more directions at that barrier.", "migration barrier in all three dimensions (an upper bound), eV": {"r²SCAN": 3.11, "PBEsol": 3.17, "RPBE": 2.91, "optB86b-vdW": 3.07}, "agreement": "r²SCAN, PBEsol, RPBE and optB86b-vdW put the migration barrier from 2.48 to 2.73 eV, a spread of 10% of r²SCAN's value."}, "rates": {"about": "Each is log₁₀ of a rate in s⁻¹, as ν exp(−E/kT) with that functional's energy. ν is 5.9 THz, the frequency in a sine-shaped well of the limiting hop's r²SCAN height, length and mass. That leaves out the entropy and the number of equivalent hops, which can add two or more decades, and an error of 0.1 eV is 0.75 decades at 400 °C.", "one pair's passages over the highest saddle": {"100 °C": {"r²SCAN": -21.3, "PBEsol": -24.1, "RPBE": -20.7, "optB86b-vdW": -22.6}, "400 °C": {"r²SCAN": -6.1, "PBEsol": -7.7, "RPBE": -5.8, "optB86b-vdW": -6.8}, "800 °C": {"r²SCAN": 0.9, "PBEsol": -0.0, "RPBE": 1.1, "optB86b-vdW": 0.5}}}, "the lowest form, in r²SCAN": {"form": "The guest is on a site of V, 0.09 Å from its centre. Empty site: V (2.6 Å from the guest).", "guest's nearest atoms' distances, Å": {"N": [2.07, 2.07, 2.12, 2.12, 2.18, 2.18], "V": [2.62, 2.62, 2.64]}, "guest's Bader charge, e": 1.7, "guest's Bader volume, Å³": 4.3, "guest's moment, μB": 0.05, "relaxation volume, Å³": 1.0, "atoms around the guest (x y z from it, Å)": "N 1.24 -0.86 1.41; N 1.24 -0.86 -1.41; N -0.08 1.64 -1.35; N -0.08 1.64 1.35; N -1.50 -0.80 1.36; N -1.50 -0.80 -1.36; V -0.10 0.00 2.62; V -0.10 0.00 -2.62; V 1.27 -2.31 0.00; V 1.30 2.41 0.00; V -1.47 -2.37 0.00; V -1.45 2.40 0.00; V -2.84 -0.01 0.00; N 2.62 1.68 1.36; N 2.62 1.68 -1.36; N -0.09 -3.15 1.31; N -0.09 -3.15 -1.31; N -2.82 1.58 -1.30; N -2.82 1.58 1.30"}, "the highest saddle, in r²SCAN": {"on a hop in which": "an atom of V moves 2.66 Å", "that atom's nearest atoms' distances, Å": {"N": [1.85, 1.85, 2.16, 2.16, 2.38, 2.39], "V": [2.23]}, "guest's nearest atoms' distances, Å": {"N": [2.08, 2.08, 2.12, 2.12, 2.17, 2.17], "V": [2.63, 2.63, 2.66]}, "guest's Bader charge, e": 1.7, "guest's Bader volume, Å³": 4.3, "guest's moment, μB": 0.05, "relaxation volume, Å³": 3.7, "atoms around the guest (x y z from it, Å)": "N 1.24 -0.87 1.42; N 1.24 -0.87 -1.42; N -0.09 1.64 -1.35; N -0.09 1.64 1.35; N -1.47 -0.81 -1.37; N -1.47 -0.81 1.37; V -0.09 0.00 -2.63; V -0.09 0.00 2.63; V 1.28 -2.33 0.00; V 1.27 2.43 0.00; V -2.79 -0.01 0.00; V -1.45 -2.38 0.00; V -1.47 2.40 0.00; N 2.55 1.62 -1.38; N 2.55 1.62 1.38; N -0.08 -3.15 -1.30; N -0.08 -3.15 1.30; N -2.80 1.57 -1.30; N -2.80 1.57 1.30"}, "path": {"about": "Energies here are r²SCAN's with the quicker settings, over form A, which is the lowest with the final ones. These hops can be repeated without end, and each round advances the guest by 2.36 Å along [1 -1 0] on average.", "forms": {"A": {"energy, eV": 0.0, "form": "The guest is on a site of V, 0.09 Å from its centre. Empty site: V (2.6 Å from the guest)."}, "B": {"energy, eV": 0.62, "form": "The guest is on a site of V, 0.02 Å from its centre. Empty site: V (4.7 Å from the guest)."}}, "hops": [{"from": "A", "to": "B", "in which": "an atom of V moves 2.66 Å", "top, eV": 2.56}, {"from": "B", "to": "A", "in which": "an atom of V moves 2.66 Å", "top, eV": 2.56}, {"from": "A", "to": "A", "in which": "an atom of V moves 2.65 Å", "top, eV": 1.94}, {"from": "A", "to": "A", "in which": "the guest moves 2.54 Å", "top, eV": 0.99}]}, "notes_on_the_results": {"doubts": ["The final run for the highest saddle fell 0.15 eV into another electronic or magnetic state, and the atoms weren't relaxed again.", "The final run for another saddle fell 0.13 eV into another electronic or magnetic state, and the atoms weren't relaxed again.", "The final run for the lone guest fell 0.22 eV into another electronic or magnetic state, and the atoms weren't relaxed again."]}, "run_times": ["r²SCAN relaxation of the perfect supercell, in our DFT code (128 atoms): 50 s on 16 vCPUs (AMD EPYC).", "r²SCAN single points at the full cutoff, on the fine mesh with a search for lower electronic states, and on the coarse mesh, in our DFT code, 2 runs (127 to 128 atoms): 379 to 614 s each on 32 vCPUs (AMD EPYC).", "single points in PBEsol, RPBE, optB86b-vdW, in our DFT code, 2 runs (127 to 128 atoms): 97 to 128 s each on 8 vCPUs (AMD EPYC).", "relaxations of a reference crystal or molecule in each functional, in our DFT code, 8 runs (1 to 2 atoms): 6 to 26 s each on 8 vCPUs (AMD EPYC).", "a search for forms and paths with the learned potential PET-OMat-S 1.0, which only proposes structures (127 atoms): 333 s on 8 vCPUs (AMD EPYC).", "a stretch of the search for the lowest path, which is many r²SCAN relaxations and elastic bands, in our DFT code (127 atoms): 88 s on one H100.", "r²SCAN single points at the full cutoff, on the fine mesh with a search for lower electronic states, and on the coarse mesh, in our DFT code, 5 runs (127 to 128 atoms): 64 to 82 s each on one H100.", "single points in PBEsol, RPBE, optB86b-vdW, in our DFT code, 2 runs (127 to 128 atoms): 33 to 169 s each on one H100.", "a search for single sites' forms with the learned potential PET-OMat-S 1.0, which only proposes structures, 2 runs (127 to 128 atoms): 45 to 734 s each on 4 vCPUs (AMD EPYC, Intel Xeon).", "r²SCAN relaxations of one site, in our DFT code, 2 runs (127 to 128 atoms): 66 to 88 s each on 8 vCPUs (AMD EPYC, AMD EPYC 9755)."]}